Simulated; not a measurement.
{"series": "The ions of TaCl4X, in the gas", "what_changes": "the ligand X", "about": "These values are gathered from the members' own records, and the series may have further members that aren't given here. A pair of members is compared in the methods that have both. The methods disagree on it if two put it in opposite orders, each by more than any stated margin, and it's otherwise too close to tell if one is within that margin. Signs are counted likewise. A percentage is null where the mean size is within the margin. Agreement between methods doesn't show that they're right.", "quantities": [{"quantity": "the vertical ionisation energy, in eV", "methods_and_checks": ["Single points in PySCF, in a triple-zeta basis with diffuse functions (quadruple zeta for CCSD(T)), on ωB97X-D3(BJ) structures, with a shared spin–orbit shift and, unless the value is vertical, zero-point energy. A member may never have been made. The check that follows covers only the members that are marked as within it. On 24 measured vertical ionisation energies of transition metals' compounds (d⁰ and d¹⁰ halides and oxides, metallocenes and two carbonyls), ωB97M-V is off by a mean of 0.22 eV (2.3%), which passes the limit of 5% that was set beforehand, as do its trends."], "members": [{"member": "TaCpCl4 (X = Cp)", "ωB97M-V": 10.03, "PBE0-D3(BJ)": 9.56, "r²SCAN-D4": 9.3, "B2GP-PLYP-D3(BJ)": 9.86}, {"member": "Ta(allyl)Cl4 (X = allyl, allyl)", "ωB97M-V": 9.42, "PBE0-D3(BJ)": 9.22, "r²SCAN-D4": 9.07, "B2GP-PLYP-D3(BJ)": 9.34}, {"member": "TaHCl4 (X = H)", "ωB97M-V": 10.85, "PBE0-D3(BJ)": 10.54, "r²SCAN-D4": 10.33, "B2GP-PLYP-D3(BJ)": 10.67, "CCSD(T)": 10.81}, {"member": "TaMeCl4 (X = Me)", "ωB97M-V": 10.95, "PBE0-D3(BJ)": 10.6, "r²SCAN-D4": 10.37, "B2GP-PLYP-D3(BJ)": 10.82, "CCSD(T)": 10.89}, {"member": "TaEtCl4 (X = Et)", "ωB97M-V": 10.31, "PBE0-D3(BJ)": 10.03, "r²SCAN-D4": 9.82, "B2GP-PLYP-D3(BJ)": 10.19, "CCSD(T)": 10.29}, {"member": "Ta(iPr)Cl4 (X = iPr, isopropyl)", "ωB97M-V": 10.0, "PBE0-D3(BJ)": 9.75, "r²SCAN-D4": 9.55, "B2GP-PLYP-D3(BJ)": 9.9}, {"member": "Ta(tBu)Cl4 (X = tBu, tert-butyl)", "ωB97M-V": 10.03, "PBE0-D3(BJ)": 9.78, "r²SCAN-D4": 9.58, "B2GP-PLYP-D3(BJ)": 9.95}, {"member": "Ta(CH2SiMe3)Cl4 (X = CH2SiMe3, trimethylsilylmethyl)", "ωB97M-V": 10.26, "PBE0-D3(BJ)": 9.91, "r²SCAN-D4": 9.65, "B2GP-PLYP-D3(BJ)": 10.15}, {"member": "Ta(CH2Ph)Cl4 (X = CH2Ph, benzyl)", "ωB97M-V": 8.89, "PBE0-D3(BJ)": 8.74, "r²SCAN-D4": 8.62, "B2GP-PLYP-D3(BJ)": 8.89}, {"member": "Ta(CF3)Cl4 (X = CF3, trifluoromethyl)", "ωB97M-V": 11.05, "PBE0-D3(BJ)": 10.75, "r²SCAN-D4": 10.46, "B2GP-PLYP-D3(BJ)": 10.92}, {"member": "Ta(vinyl)Cl4 (X = vinyl, vinyl)", "ωB97M-V": 10.37, "PBE0-D3(BJ)": 10.19, "r²SCAN-D4": 10.01, "B2GP-PLYP-D3(BJ)": 10.4, "CCSD(T)": 10.56}, {"member": "Ta(SiH3)Cl4 (X = SiH3, silyl)", "ωB97M-V": 9.61, "PBE0-D3(BJ)": 9.4, "r²SCAN-D4": 9.27, "B2GP-PLYP-D3(BJ)": 9.48, "CCSD(T)": 9.58}, {"member": "Ta(SiMe3)Cl4 (X = SiMe3, trimethylsilyl)", "ωB97M-V": 8.99, "PBE0-D3(BJ)": 8.76, "r²SCAN-D4": 8.61, "B2GP-PLYP-D3(BJ)": 8.89}, {"member": "Ta(SiCl3)Cl4 (X = SiCl3, trichlorosilyl)", "note": "Ta(SiCl3)Cl4 has 1 further Ta–Cl contact at a bonding distance (2.83 Å).", "ωB97M-V": 9.66, "PBE0-D3(BJ)": 9.43, "r²SCAN-D4": 9.26, "B2GP-PLYP-D3(BJ)": 9.53}, {"member": "Ta(GeH3)Cl4 (X = GeH3, germyl)", "ωB97M-V": 9.55, "PBE0-D3(BJ)": 9.38, "r²SCAN-D4": 9.26, "B2GP-PLYP-D3(BJ)": 9.47}, {"member": "TaFCl4 (X = F)", "ωB97M-V": 11.54, "PBE0-D3(BJ)": 11.22, "r²SCAN-D4": 10.96, "B2GP-PLYP-D3(BJ)": 11.47, "CCSD(T)": 11.55}, {"member": "TaCl5 (X = Cl)", "ωB97M-V": 11.37, "PBE0-D3(BJ)": 10.91, "r²SCAN-D4": 10.59, "B2GP-PLYP-D3(BJ)": 11.3, "CCSD(T)": 11.32}, {"member": "TaCl4Br (X = Br)", "ωB97M-V": 10.79, "PBE0-D3(BJ)": 10.53, "r²SCAN-D4": 10.3, "B2GP-PLYP-D3(BJ)": 10.72, "CCSD(T)": 10.8}, {"member": "TaCl4I (X = I)", "ωB97M-V": 9.84, "PBE0-D3(BJ)": 9.75, "r²SCAN-D4": 9.64, "B2GP-PLYP-D3(BJ)": 9.83, "CCSD(T)": 9.89}, {"member": "TaCl4(NH2) (X = NH2, amido)", "ωB97M-V": 10.7, "PBE0-D3(BJ)": 10.41, "r²SCAN-D4": 10.21, "B2GP-PLYP-D3(BJ)": 10.65, "CCSD(T)": 10.73}, {"member": "TaCl4(NHMe) (X = NHMe, methylamido)", "ωB97M-V": 10.08, "PBE0-D3(BJ)": 9.83, "r²SCAN-D4": 9.65, "B2GP-PLYP-D3(BJ)": 10.07, "CCSD(T)": 10.18}, {"member": "TaCl4(NHtBu) (X = NHtBu, tert-butylamido)", "ωB97M-V": 9.91, "PBE0-D3(BJ)": 9.6, "r²SCAN-D4": 9.38, "B2GP-PLYP-D3(BJ)": 9.89}, {"member": "TaCl4(NMe2) (X = NMe2, dimethylamido)", "ωB97M-V": 9.75, "PBE0-D3(BJ)": 9.5, "r²SCAN-D4": 9.3, "B2GP-PLYP-D3(BJ)": 9.76}, {"member": "TaCl4(NEtMe) (X = NEtMe, ethylmethylamido)", "ωB97M-V": 9.69, "PBE0-D3(BJ)": 9.43, "r²SCAN-D4": 9.24, "B2GP-PLYP-D3(BJ)": 9.71}, {"member": "TaCl4(NEt2) (X = NEt2, diethylamido)", "ωB97M-V": 9.6, "PBE0-D3(BJ)": 9.34, "r²SCAN-D4": 9.14, "B2GP-PLYP-D3(BJ)": 9.61}, {"member": "TaCl4(NiPr2) (X = NiPr2, diisopropylamido)", "ωB97M-V": 9.19, "PBE0-D3(BJ)": 8.92, "r²SCAN-D4": 8.73, "B2GP-PLYP-D3(BJ)": 9.2}, {"member": "TaCl4(NC4H8) (X = NC4H8, pyrrolidino)", "ωB97M-V": 9.48, "PBE0-D3(BJ)": 9.25, "r²SCAN-D4": 9.08, "B2GP-PLYP-D3(BJ)": 9.52}, {"member": "TaCl4(NSi2H6) (X = NSi2H6, disilylamido)", "ωB97M-V": 10.51, "PBE0-D3(BJ)": 10.15, "r²SCAN-D4": 9.92, "B2GP-PLYP-D3(BJ)": 10.51}, {"member": "TaCl4(OH) (X = OH, hydroxo)", "ωB97M-V": 11.28, "PBE0-D3(BJ)": 10.81, "r²SCAN-D4": 10.51, "B2GP-PLYP-D3(BJ)": 11.21, "CCSD(T)": 11.25}, {"member": "TaCl4(OMe) (X = OMe, methoxo)", "ωB97M-V": 10.81, "PBE0-D3(BJ)": 10.48, "r²SCAN-D4": 10.18, "B2GP-PLYP-D3(BJ)": 10.71, "CCSD(T)": 10.8}, {"member": "TaCl4(OEt) (X = OEt, ethoxo)", "ωB97M-V": 10.88, "PBE0-D3(BJ)": 10.37, "r²SCAN-D4": 10.05, "B2GP-PLYP-D3(BJ)": 10.79}, {"member": "TaCl4(OiPr) (X = OiPr, isopropoxo)", "ωB97M-V": 10.79, "PBE0-D3(BJ)": 10.27, "r²SCAN-D4": 9.96, "B2GP-PLYP-D3(BJ)": 10.7}, {"member": "TaCl4(OtBu) (X = OtBu, tert-butoxo)", "note": "ωB97M-V lies 0.34 eV outside the other functionals' range for this value, so the main value is unsure. In smaller compounds of transition metals where it did so, CCSD(T) usually lay towards the others.", "ωB97M-V": 10.6, "PBE0-D3(BJ)": 10.08, "r²SCAN-D4": 9.77, "B2GP-PLYP-D3(BJ)": 10.26}, {"member": "TaCl4(OCH2CF3) (X = OCH2CF3, 2,2,2-trifluoroethoxo)", "ωB97M-V": 11.07, "PBE0-D3(BJ)": 10.73, "r²SCAN-D4": 10.42, "B2GP-PLYP-D3(BJ)": 10.98}, {"member": "TaCl4(OPh) (X = OPh, phenoxo)", "ωB97M-V": 8.97, "PBE0-D3(BJ)": 8.89, "r²SCAN-D4": 8.8, "B2GP-PLYP-D3(BJ)": 9.07}, {"member": "TaCl4(OSiH3) (X = OSiH3, siloxo)", "ωB97M-V": 11.01, "PBE0-D3(BJ)": 10.5, "r²SCAN-D4": 10.2, "B2GP-PLYP-D3(BJ)": 10.93, "CCSD(T)": 10.94}, {"member": "TaCl4(OSiMe3) (X = OSiMe3, trimethylsiloxo)", "ωB97M-V": 10.68, "PBE0-D3(BJ)": 10.13, "r²SCAN-D4": 9.69, "B2GP-PLYP-D3(BJ)": 10.59}, {"member": "TaCl4(SMe) (X = SMe, methanethiolato)", "ωB97M-V": 9.76, "PBE0-D3(BJ)": 9.61, "r²SCAN-D4": 9.53, "B2GP-PLYP-D3(BJ)": 9.74, "CCSD(T)": 9.84}, {"member": "TaCl4(StBu) (X = StBu, tert-butanethiolato)", "ωB97M-V": 9.67, "PBE0-D3(BJ)": 9.48, "r²SCAN-D4": 9.37, "B2GP-PLYP-D3(BJ)": 9.64}, {"member": "TaCl4(O2CH) (X = O2CH, formato)", "ωB97M-V": 11.33, "PBE0-D3(BJ)": 10.84, "r²SCAN-D4": 10.51, "B2GP-PLYP-D3(BJ)": 11.28}, {"member": "TaCl4(OAc) (X = OAc, acetato)", "ωB97M-V": 11.12, "PBE0-D3(BJ)": 10.61, "r²SCAN-D4": 10.27, "B2GP-PLYP-D3(BJ)": 11.07}, {"member": "TaCl4(acac) (X = acac, acetylacetonato)", "ωB97M-V": 9.6, "PBE0-D3(BJ)": 9.42, "r²SCAN-D4": 9.23, "B2GP-PLYP-D3(BJ)": 9.61}, {"member": "TaCl4(hfac) (X = hfac, hexafluoroacetylacetonato)", "ωB97M-V": 10.45, "PBE0-D3(BJ)": 10.26, "r²SCAN-D4": 10.04, "B2GP-PLYP-D3(BJ)": 10.53}, {"member": "TaCl4(Me-amd) (X = Me-amd, N,N'-dimethylacetamidinato)", "ωB97M-V": 8.82, "PBE0-D3(BJ)": 8.62, "r²SCAN-D4": 8.46, "B2GP-PLYP-D3(BJ)": 8.86}, {"member": "TaCl4(dmae) (X = dmae, 2-dimethylaminoethoxo)", "ωB97M-V": 10.32, "PBE0-D3(BJ)": 9.81, "r²SCAN-D4": 9.47, "B2GP-PLYP-D3(BJ)": 10.18}, {"member": "TaCl4(dmp) (X = dmp, 3-dimethylaminopropyl)", "ωB97M-V": 9.45, "PBE0-D3(BJ)": 9.14, "r²SCAN-D4": 8.95, "B2GP-PLYP-D3(BJ)": 9.28}], "agreement": {"margin": 0.05, "all methods": {"on_each_member's_sign": {"agree": 46, "disagree": 0}, "on_each_pair's_order": {"agree": 911, "disagree": 44, "too_close_to_tell": 80}}, "PBE0-D3(BJ) against ωB97M-V": {"on_each_member's_sign": {"agree": 46, "disagree": 0}, "on_each_pair's_order": {"agree": 961, "disagree": 14, "too_close_to_tell": 60}, "mean_difference": -0.307, "mean_absolute_difference_as_percent_of_the_mean_size": 3.0, "mean_absolute_difference_in_changes_between_members_as_percent_of_their_mean_size": 16.9}, "r²SCAN-D4 against ωB97M-V": {"on_each_member's_sign": {"agree": 46, "disagree": 0}, "on_each_pair's_order": {"agree": 927, "disagree": 37, "too_close_to_tell": 71}, "mean_difference": -0.529, "mean_absolute_difference_as_percent_of_the_mean_size": 5.2, "mean_absolute_difference_in_changes_between_members_as_percent_of_their_mean_size": 27.0}, "B2GP-PLYP-D3(BJ) against ωB97M-V": {"on_each_member's_sign": {"agree": 46, "disagree": 0}, "on_each_pair's_order": {"agree": 976, "disagree": 5, "too_close_to_tell": 54}, "mean_difference": -0.063, "mean_absolute_difference_as_percent_of_the_mean_size": 0.8, "mean_absolute_difference_in_changes_between_members_as_percent_of_their_mean_size": 10.0}, "CCSD(T) against ωB97M-V": {"on_each_member's_sign": {"agree": 15, "disagree": 0}, "on_each_pair's_order": {"agree": 100, "disagree": 0, "too_close_to_tell": 5}, "mean_difference": 0.0107, "mean_absolute_difference_as_percent_of_the_mean_size": 0.5, "mean_absolute_difference_in_changes_between_members_as_percent_of_their_mean_size": 11.0}}}, {"quantity": "the adiabatic ionisation energy, in eV", "methods_and_checks": ["Single points in PySCF, in a triple-zeta basis with diffuse functions (quadruple zeta for CCSD(T)), on ωB97X-D3(BJ) structures, with a shared spin–orbit shift and, unless the value is vertical, zero-point energy. A member may never have been made. Each ion has the lowest form that any start reached. Other isomers weren't searched for, and may lie lower. The check that follows covers only the members that are marked as within it. On 23 measured adiabatic ionisation energies of transition metals' compounds (small oxides, carbonyls, Cp compounds and three monofluorides), ωB97M-V is off by a mean of 0.22 eV (2.9%), which passes the limit of 5% that was set beforehand, as do its trends."], "members": [{"member": "TaCpCl4 (X = Cp)", "ωB97M-V": 9.24, "PBE0-D3(BJ)": 9.06, "r²SCAN-D4": 9.03, "B2GP-PLYP-D3(BJ)": 9.19}, {"member": "Ta(allyl)Cl4 (X = allyl, allyl)", "note": "Ta(allyl)Cl4⁺ has 1 stretched or broken Ta–C bond (4.08 Å). So this value isn't comparable with an intact ion's.", "ωB97M-V": 8.41, "PBE0-D3(BJ)": 8.24, "r²SCAN-D4": 8.1, "B2GP-PLYP-D3(BJ)": 8.35}, {"member": "TaHCl4 (X = H)", "ωB97M-V": 9.68, "PBE0-D3(BJ)": 9.44, "r²SCAN-D4": 9.35, "B2GP-PLYP-D3(BJ)": 9.46, "CCSD(T)": 9.62}, {"member": "TaMeCl4 (X = Me)", "ωB97M-V": 9.13, "PBE0-D3(BJ)": 9.0, "r²SCAN-D4": 8.87, "B2GP-PLYP-D3(BJ)": 9.0, "CCSD(T)": 9.1}, {"member": "TaEtCl4 (X = Et)", "ωB97M-V": 8.72, "PBE0-D3(BJ)": 8.57, "r²SCAN-D4": 8.45, "B2GP-PLYP-D3(BJ)": 8.64, "CCSD(T)": 8.75}, {"member": "Ta(iPr)Cl4 (X = iPr, isopropyl)", "ωB97M-V": 8.44, "PBE0-D3(BJ)": 8.27, "r²SCAN-D4": 8.15, "B2GP-PLYP-D3(BJ)": 8.38}, {"member": "Ta(tBu)Cl4 (X = tBu, tert-butyl)", "ωB97M-V": 8.18, "PBE0-D3(BJ)": 7.99, "r²SCAN-D4": 7.88, "B2GP-PLYP-D3(BJ)": 8.14}, {"member": "Ta(CH2SiMe3)Cl4 (X = CH2SiMe3, trimethylsilylmethyl)", "note": "In ωB97M-V the form found of Ta(CH2SiMe3)Cl4⁺ lies 0.23 eV above TaCl4 and CH2SiMe3⁺ (rearranged), so it's at best metastable, and a loose complex of those would be lower.", "ωB97M-V": 9.12, "PBE0-D3(BJ)": 8.93, "r²SCAN-D4": 8.78, "B2GP-PLYP-D3(BJ)": 9.05}, {"member": "Ta(CH2Ph)Cl4 (X = CH2Ph, benzyl)", "ωB97M-V": 8.23, "PBE0-D3(BJ)": 8.06, "r²SCAN-D4": 7.97, "B2GP-PLYP-D3(BJ)": 8.22}, {"member": "Ta(CF3)Cl4 (X = CF3, trifluoromethyl)", "ωB97M-V": 9.14, "PBE0-D3(BJ)": 8.93, "r²SCAN-D4": 8.87, "B2GP-PLYP-D3(BJ)": 9.05}, {"member": "Ta(vinyl)Cl4 (X = vinyl, vinyl)", "note": "Ta(vinyl)Cl4⁺ has 1 new Ta–C contact at a bonding distance (2.31 Å) and 1 new C–Cl contact at a bonding distance (1.73 Å). So this value isn't comparable with an intact ion's.", "ωB97M-V": 8.83, "PBE0-D3(BJ)": 8.68, "r²SCAN-D4": 8.75, "B2GP-PLYP-D3(BJ)": 8.92, "CCSD(T)": 8.98}, {"member": "Ta(SiH3)Cl4 (X = SiH3, silyl)", "note": "Ta(SiH3)Cl4⁺ has 1 new Si–Cl contact at a bonding distance (2.21 Å). So this value isn't comparable with an intact ion's.", "ωB97M-V": 7.87, "PBE0-D3(BJ)": 8.02, "r²SCAN-D4": 8.08, "B2GP-PLYP-D3(BJ)": 8.08, "CCSD(T)": 8.03}, {"member": "Ta(SiMe3)Cl4 (X = SiMe3, trimethylsilyl)", "note": "Ta(SiMe3)Cl4⁺ has 1 new Si–Cl contact at a bonding distance (2.29 Å). So this value isn't comparable with an intact ion's.", "ωB97M-V": 7.07, "PBE0-D3(BJ)": 7.17, "r²SCAN-D4": 7.19, "B2GP-PLYP-D3(BJ)": 7.33}, {"member": "Ta(SiCl3)Cl4 (X = SiCl3, trichlorosilyl)", "note": "Ta(SiCl3)Cl4 has 1 further Ta–Cl contact at a bonding distance (2.83 Å). Ta(SiCl3)Cl4⁺ has 1 new Si–Cl contact at a bonding distance (2.13 Å). So this value isn't comparable with an intact ion's.", "ωB97M-V": 8.13, "PBE0-D3(BJ)": 8.27, "r²SCAN-D4": 8.33, "B2GP-PLYP-D3(BJ)": 8.39}, {"member": "Ta(GeH3)Cl4 (X = GeH3, germyl)", "note": "Ta(GeH3)Cl4⁺ has 1 new Ge–Cl contact at a bonding distance (2.33 Å). So this value isn't comparable with an intact ion's.", "ωB97M-V": 7.98, "PBE0-D3(BJ)": 8.09, "r²SCAN-D4": 8.18, "B2GP-PLYP-D3(BJ)": 8.24}, {"member": "TaFCl4 (X = F)", "ωB97M-V": 10.49, "PBE0-D3(BJ)": 10.32, "r²SCAN-D4": 10.28, "B2GP-PLYP-D3(BJ)": 10.46, "CCSD(T)": 10.55}, {"member": "TaCl5 (X = Cl)", "ωB97M-V": 10.29, "PBE0-D3(BJ)": 10.12, "r²SCAN-D4": 10.08, "B2GP-PLYP-D3(BJ)": 10.24, "CCSD(T)": 10.32}, {"member": "TaCl4Br (X = Br)", "ωB97M-V": 9.78, "PBE0-D3(BJ)": 9.68, "r²SCAN-D4": 9.66, "B2GP-PLYP-D3(BJ)": 9.79, "CCSD(T)": 9.85}, {"member": "TaCl4I (X = I)", "ωB97M-V": 9.13, "PBE0-D3(BJ)": 9.07, "r²SCAN-D4": 9.04, "B2GP-PLYP-D3(BJ)": 9.15, "CCSD(T)": 9.19}, {"member": "TaCl4(NH2) (X = NH2, amido)", "ωB97M-V": 9.53, "PBE0-D3(BJ)": 9.37, "r²SCAN-D4": 9.29, "B2GP-PLYP-D3(BJ)": 9.45, "CCSD(T)": 9.53}, {"member": "TaCl4(NHMe) (X = NHMe, methylamido)", "ωB97M-V": 8.89, "PBE0-D3(BJ)": 8.75, "r²SCAN-D4": 8.65, "B2GP-PLYP-D3(BJ)": 8.87, "CCSD(T)": 8.96}, {"member": "TaCl4(NHtBu) (X = NHtBu, tert-butylamido)", "note": "In ωB97M-V the form found of TaCl4(NHtBu)⁺ lies 0.39 eV above TaCl4 and NHtBu⁺ (rearranged), so it's at best metastable, and a loose complex of those would be lower.", "ωB97M-V": 8.68, "PBE0-D3(BJ)": 8.49, "r²SCAN-D4": 8.38, "B2GP-PLYP-D3(BJ)": 8.67}, {"member": "TaCl4(NMe2) (X = NMe2, dimethylamido)", "ωB97M-V": 8.55, "PBE0-D3(BJ)": 8.37, "r²SCAN-D4": 8.25, "B2GP-PLYP-D3(BJ)": 8.55}, {"member": "TaCl4(NEtMe) (X = NEtMe, ethylmethylamido)", "note": "In ωB97M-V the form found of TaCl4(NEtMe)⁺ lies 0.08 eV above TaCl4 and NEtMe⁺ (rearranged), so it's at best metastable, and a loose complex of those would be lower.", "ωB97M-V": 8.43, "PBE0-D3(BJ)": 8.25, "r²SCAN-D4": 8.14, "B2GP-PLYP-D3(BJ)": 8.45}, {"member": "TaCl4(NEt2) (X = NEt2, diethylamido)", "note": "In ωB97M-V the form found of TaCl4(NEt2)⁺ lies 0.07 eV above TaCl4 and NEt2⁺ (rearranged), so it's at best metastable, and a loose complex of those would be lower.", "ωB97M-V": 8.37, "PBE0-D3(BJ)": 8.2, "r²SCAN-D4": 8.1, "B2GP-PLYP-D3(BJ)": 8.41}, {"member": "TaCl4(NiPr2) (X = NiPr2, diisopropylamido)", "note": "In ωB97M-V the form found of TaCl4(NiPr2)⁺ lies 0.45 eV above TaCl4 and NiPr2⁺ (rearranged), so it's at best metastable, and a loose complex of those would be lower.", "ωB97M-V": 8.24, "PBE0-D3(BJ)": 8.08, "r²SCAN-D4": 7.97, "B2GP-PLYP-D3(BJ)": 8.3}, {"member": "TaCl4(NC4H8) (X = NC4H8, pyrrolidino)", "ωB97M-V": 8.35, "PBE0-D3(BJ)": 8.21, "r²SCAN-D4": 8.11, "B2GP-PLYP-D3(BJ)": 8.4}, {"member": "TaCl4(NSi2H6) (X = NSi2H6, disilylamido)", "ωB97M-V": 9.36, "PBE0-D3(BJ)": 9.15, "r²SCAN-D4": 9.05, "B2GP-PLYP-D3(BJ)": 9.36}, {"member": "TaCl4(OH) (X = OH, hydroxo)", "ωB97M-V": 10.02, "PBE0-D3(BJ)": 9.86, "r²SCAN-D4": 9.83, "B2GP-PLYP-D3(BJ)": 9.98, "CCSD(T)": 10.08}, {"member": "TaCl4(OMe) (X = OMe, methoxo)", "ωB97M-V": 9.79, "PBE0-D3(BJ)": 9.63, "r²SCAN-D4": 9.6, "B2GP-PLYP-D3(BJ)": 9.74, "CCSD(T)": 9.85}, {"member": "TaCl4(OEt) (X = OEt, ethoxo)", "ωB97M-V": 9.72, "PBE0-D3(BJ)": 9.54, "r²SCAN-D4": 9.5, "B2GP-PLYP-D3(BJ)": 9.65}, {"member": "TaCl4(OiPr) (X = OiPr, isopropoxo)", "ωB97M-V": 9.64, "PBE0-D3(BJ)": 9.46, "r²SCAN-D4": 9.41, "B2GP-PLYP-D3(BJ)": 9.57}, {"member": "TaCl4(OtBu) (X = OtBu, tert-butoxo)", "ωB97M-V": 9.58, "PBE0-D3(BJ)": 9.39, "r²SCAN-D4": 9.32, "B2GP-PLYP-D3(BJ)": 9.5}, {"member": "TaCl4(OCH2CF3) (X = OCH2CF3, 2,2,2-trifluoroethoxo)", "note": "TaCl4(OCH2CF3)⁺ has 1 new Ta–F contact at a bonding distance (2.52 Å). So this value isn't comparable with an intact ion's.", "ωB97M-V": 9.93, "PBE0-D3(BJ)": 9.82, "r²SCAN-D4": 9.71, "B2GP-PLYP-D3(BJ)": 9.92}, {"member": "TaCl4(OPh) (X = OPh, phenoxo)", "ωB97M-V": 8.37, "PBE0-D3(BJ)": 8.32, "r²SCAN-D4": 8.27, "B2GP-PLYP-D3(BJ)": 8.51}, {"member": "TaCl4(OSiH3) (X = OSiH3, siloxo)", "ωB97M-V": 9.85, "PBE0-D3(BJ)": 9.67, "r²SCAN-D4": 9.65, "B2GP-PLYP-D3(BJ)": 9.8, "CCSD(T)": 9.89}, {"member": "TaCl4(OSiMe3) (X = OSiMe3, trimethylsiloxo)", "note": "TaCl4(OSiMe3)⁺ has 1 stretched or broken Si–C bond (3.11 Å) and 1 new Cl–Si contact at a bonding distance (2.16 Å). Without the long bond, its pieces are C2H6Cl4OSiTa (Hirshfeld charge +0.91) and CH3 (Hirshfeld charge +0.09). So this value isn't comparable with an intact ion's.", "ωB97M-V": 9.3, "PBE0-D3(BJ)": 9.21, "r²SCAN-D4": 9.1, "B2GP-PLYP-D3(BJ)": 9.24}, {"member": "TaCl4(SMe) (X = SMe, methanethiolato)", "ωB97M-V": 8.77, "PBE0-D3(BJ)": 8.69, "r²SCAN-D4": 8.67, "B2GP-PLYP-D3(BJ)": 8.76, "CCSD(T)": 8.86}, {"member": "TaCl4(StBu) (X = StBu, tert-butanethiolato)", "ωB97M-V": 8.5, "PBE0-D3(BJ)": 8.37, "r²SCAN-D4": 8.34, "B2GP-PLYP-D3(BJ)": 8.5}, {"member": "TaCl4(O2CH) (X = O2CH, formato)", "note": "The methods disagree on the form of TaCl4(O2CH)⁺: another is lower in r²SCAN-D4, by up to 0.16 eV.", "ωB97M-V": 10.25, "PBE0-D3(BJ)": 10.08, "r²SCAN-D4": 10.06, "B2GP-PLYP-D3(BJ)": 10.23}, {"member": "TaCl4(OAc) (X = OAc, acetato)", "ωB97M-V": 9.99, "PBE0-D3(BJ)": 9.82, "r²SCAN-D4": 9.78, "B2GP-PLYP-D3(BJ)": 9.97}, {"member": "TaCl4(acac) (X = acac, acetylacetonato)", "ωB97M-V": 8.94, "PBE0-D3(BJ)": 8.88, "r²SCAN-D4": 8.84, "B2GP-PLYP-D3(BJ)": 8.98}, {"member": "TaCl4(hfac) (X = hfac, hexafluoroacetylacetonato)", "ωB97M-V": 9.83, "PBE0-D3(BJ)": 9.78, "r²SCAN-D4": 9.74, "B2GP-PLYP-D3(BJ)": 9.94}, {"member": "TaCl4(Me-amd) (X = Me-amd, N,N'-dimethylacetamidinato)", "ωB97M-V": 8.28, "PBE0-D3(BJ)": 8.1, "r²SCAN-D4": 7.99, "B2GP-PLYP-D3(BJ)": 8.33}, {"member": "TaCl4(dmae) (X = dmae, 2-dimethylaminoethoxo)", "ωB97M-V": 9.36, "PBE0-D3(BJ)": 9.17, "r²SCAN-D4": 9.14, "B2GP-PLYP-D3(BJ)": 9.3}, {"member": "TaCl4(dmp) (X = dmp, 3-dimethylaminopropyl)", "note": "In ωB97M-V the form found of TaCl4(dmp)⁺ lies 0.12 eV above TaCl4 and dmp⁺ (rearranged), so it's at best metastable, and a loose complex of those would be lower.", "ωB97M-V": 8.26, "PBE0-D3(BJ)": 8.07, "r²SCAN-D4": 7.95, "B2GP-PLYP-D3(BJ)": 8.14}], "agreement": {"margin": 0.05, "all methods": {"on_each_member's_sign": {"agree": 46, "disagree": 0}, "on_each_pair's_order": {"agree": 930, "disagree": 30, "too_close_to_tell": 75}}, "PBE0-D3(BJ) against ωB97M-V": {"on_each_member's_sign": {"agree": 46, "disagree": 0}, "on_each_pair's_order": {"agree": 961, "disagree": 9, "too_close_to_tell": 65}, "mean_difference": -0.13, "mean_absolute_difference_as_percent_of_the_mean_size": 1.7, "mean_absolute_difference_in_changes_between_members_as_percent_of_their_mean_size": 9.8}, "r²SCAN-D4 against ωB97M-V": {"on_each_member's_sign": {"agree": 46, "disagree": 0}, "on_each_pair's_order": {"agree": 942, "disagree": 28, "too_close_to_tell": 65}, "mean_difference": -0.19, "mean_absolute_difference_as_percent_of_the_mean_size": 2.5, "mean_absolute_difference_in_changes_between_members_as_percent_of_their_mean_size": 15.4}, "B2GP-PLYP-D3(BJ) against ωB97M-V": {"on_each_member's_sign": {"agree": 46, "disagree": 0}, "on_each_pair's_order": {"agree": 963, "disagree": 8, "too_close_to_tell": 64}, "mean_difference": -0.00087, "mean_absolute_difference_as_percent_of_the_mean_size": 0.8, "mean_absolute_difference_in_changes_between_members_as_percent_of_their_mean_size": 12.0}, "CCSD(T) against ωB97M-V": {"on_each_member's_sign": {"agree": 15, "disagree": 0}, "on_each_pair's_order": {"agree": 99, "disagree": 0, "too_close_to_tell": 6}, "mean_difference": 0.0527, "mean_absolute_difference_as_percent_of_the_mean_size": 0.7, "mean_absolute_difference_in_changes_between_members_as_percent_of_their_mean_size": 8.0}}}, {"quantity": "the adiabatic electron affinity, in eV", "methods_and_checks": ["Single points in PySCF, in a triple-zeta basis with diffuse functions (quadruple zeta for CCSD(T)), on ωB97X-D3(BJ) structures, with a shared spin–orbit shift and, unless the value is vertical, zero-point energy. A member may never have been made. Each ion has the lowest form that any start reached. Other isomers weren't searched for, and may lie lower. The check that follows covers only the members that are marked as within it. On 36 measured adiabatic electron affinities of transition metals' compounds (mostly oxides and carbonyls, with only two halides), ωB97M-V is off by a mean of 0.20 eV (9.8%), which passes the limit of 12% that was set beforehand, as do its trends."], "members": [{"member": "TaCpCl4 (X = Cp)", "ωB97M-V": 2.44, "PBE0-D3(BJ)": 2.26, "r²SCAN-D4": 2.19, "B2GP-PLYP-D3(BJ)": 2.21}, {"member": "Ta(allyl)Cl4 (X = allyl, allyl)", "ωB97M-V": 2.58, "PBE0-D3(BJ)": 2.44, "r²SCAN-D4": 2.35, "B2GP-PLYP-D3(BJ)": 2.36}, {"member": "TaHCl4 (X = H)", "ωB97M-V": 2.31, "PBE0-D3(BJ)": 2.09, "r²SCAN-D4": 1.97, "B2GP-PLYP-D3(BJ)": 2.07, "CCSD(T)": 2.18}, {"member": "TaMeCl4 (X = Me)", "ωB97M-V": 2.33, "PBE0-D3(BJ)": 2.11, "r²SCAN-D4": 1.99, "B2GP-PLYP-D3(BJ)": 2.09, "CCSD(T)": 2.21}, {"member": "TaEtCl4 (X = Et)", "ωB97M-V": 2.28, "PBE0-D3(BJ)": 2.06, "r²SCAN-D4": 1.94, "B2GP-PLYP-D3(BJ)": 2.04, "CCSD(T)": 2.16}, {"member": "Ta(iPr)Cl4 (X = iPr, isopropyl)", "ωB97M-V": 2.29, "PBE0-D3(BJ)": 2.07, "r²SCAN-D4": 1.96, "B2GP-PLYP-D3(BJ)": 2.04}, {"member": "Ta(tBu)Cl4 (X = tBu, tert-butyl)", "ωB97M-V": 2.35, "PBE0-D3(BJ)": 2.13, "r²SCAN-D4": 2.02, "B2GP-PLYP-D3(BJ)": 2.08}, {"member": "Ta(CH2SiMe3)Cl4 (X = CH2SiMe3, trimethylsilylmethyl)", "ωB97M-V": 2.34, "PBE0-D3(BJ)": 2.12, "r²SCAN-D4": 2.01, "B2GP-PLYP-D3(BJ)": 2.09}, {"member": "Ta(CH2Ph)Cl4 (X = CH2Ph, benzyl)", "ωB97M-V": 2.37, "PBE0-D3(BJ)": 2.17, "r²SCAN-D4": 2.08, "B2GP-PLYP-D3(BJ)": 2.1}, {"member": "Ta(CF3)Cl4 (X = CF3, trifluoromethyl)", "ωB97M-V": 2.91, "PBE0-D3(BJ)": 2.66, "r²SCAN-D4": 2.51, "B2GP-PLYP-D3(BJ)": 2.66}, {"member": "Ta(vinyl)Cl4 (X = vinyl, vinyl)", "ωB97M-V": 2.41, "PBE0-D3(BJ)": 2.22, "r²SCAN-D4": 2.14, "B2GP-PLYP-D3(BJ)": 2.16, "CCSD(T)": 2.3}, {"member": "Ta(SiH3)Cl4 (X = SiH3, silyl)", "ωB97M-V": 2.5, "PBE0-D3(BJ)": 2.32, "r²SCAN-D4": 2.23, "B2GP-PLYP-D3(BJ)": 2.27, "CCSD(T)": 2.4}, {"member": "Ta(SiMe3)Cl4 (X = SiMe3, trimethylsilyl)", "ωB97M-V": 2.33, "PBE0-D3(BJ)": 2.15, "r²SCAN-D4": 2.06, "B2GP-PLYP-D3(BJ)": 2.12}, {"member": "Ta(SiCl3)Cl4 (X = SiCl3, trichlorosilyl)", "note": "Ta(SiCl3)Cl4 has 1 further Ta–Cl contact at a bonding distance (2.83 Å). Ta(SiCl3)Cl4⁻ has 1 stretched or broken Ta–Cl bond (3.99 Å). So this value isn't comparable with an intact ion's.", "ωB97M-V": 3.07, "PBE0-D3(BJ)": 2.89, "r²SCAN-D4": 2.78, "B2GP-PLYP-D3(BJ)": 2.78}, {"member": "Ta(GeH3)Cl4 (X = GeH3, germyl)", "ωB97M-V": 2.55, "PBE0-D3(BJ)": 2.36, "r²SCAN-D4": 2.26, "B2GP-PLYP-D3(BJ)": 2.31}, {"member": "TaFCl4 (X = F)", "ωB97M-V": 2.64, "PBE0-D3(BJ)": 2.42, "r²SCAN-D4": 2.25, "B2GP-PLYP-D3(BJ)": 2.39, "CCSD(T)": 2.51}, {"member": "TaCl5 (X = Cl)", "ωB97M-V": 2.74, "PBE0-D3(BJ)": 2.5, "r²SCAN-D4": 2.35, "B2GP-PLYP-D3(BJ)": 2.47, "CCSD(T)": 2.59}, {"member": "TaCl4Br (X = Br)", "ωB97M-V": 2.78, "PBE0-D3(BJ)": 2.53, "r²SCAN-D4": 2.38, "B2GP-PLYP-D3(BJ)": 2.48, "CCSD(T)": 2.63}, {"member": "TaCl4I (X = I)", "ωB97M-V": 2.92, "PBE0-D3(BJ)": 2.66, "r²SCAN-D4": 2.52, "B2GP-PLYP-D3(BJ)": 2.57, "CCSD(T)": 2.74}, {"member": "TaCl4(NH2) (X = NH2, amido)", "ωB97M-V": 2.32, "PBE0-D3(BJ)": 2.12, "r²SCAN-D4": 1.98, "B2GP-PLYP-D3(BJ)": 2.09, "CCSD(T)": 2.2}, {"member": "TaCl4(NHMe) (X = NHMe, methylamido)", "ωB97M-V": 2.27, "PBE0-D3(BJ)": 2.08, "r²SCAN-D4": 1.95, "B2GP-PLYP-D3(BJ)": 2.03, "CCSD(T)": 2.15}, {"member": "TaCl4(NHtBu) (X = NHtBu, tert-butylamido)", "ωB97M-V": 2.3, "PBE0-D3(BJ)": 2.09, "r²SCAN-D4": 1.97, "B2GP-PLYP-D3(BJ)": 2.05}, {"member": "TaCl4(NMe2) (X = NMe2, dimethylamido)", "ωB97M-V": 2.13, "PBE0-D3(BJ)": 1.93, "r²SCAN-D4": 1.8, "B2GP-PLYP-D3(BJ)": 1.87}, {"member": "TaCl4(NEtMe) (X = NEtMe, ethylmethylamido)", "ωB97M-V": 2.12, "PBE0-D3(BJ)": 1.9, "r²SCAN-D4": 1.78, "B2GP-PLYP-D3(BJ)": 1.84}, {"member": "TaCl4(NEt2) (X = NEt2, diethylamido)", "ωB97M-V": 2.12, "PBE0-D3(BJ)": 1.89, "r²SCAN-D4": 1.78, "B2GP-PLYP-D3(BJ)": 1.84}, {"member": "TaCl4(NiPr2) (X = NiPr2, diisopropylamido)", "ωB97M-V": 2.07, "PBE0-D3(BJ)": 1.84, "r²SCAN-D4": 1.71, "B2GP-PLYP-D3(BJ)": 1.76}, {"member": "TaCl4(NC4H8) (X = NC4H8, pyrrolidino)", "ωB97M-V": 2.08, "PBE0-D3(BJ)": 1.86, "r²SCAN-D4": 1.74, "B2GP-PLYP-D3(BJ)": 1.8}, {"member": "TaCl4(NSi2H6) (X = NSi2H6, disilylamido)", "ωB97M-V": 2.46, "PBE0-D3(BJ)": 2.24, "r²SCAN-D4": 2.12, "B2GP-PLYP-D3(BJ)": 2.16}, {"member": "TaCl4(OH) (X = OH, hydroxo)", "ωB97M-V": 2.45, "PBE0-D3(BJ)": 2.23, "r²SCAN-D4": 2.08, "B2GP-PLYP-D3(BJ)": 2.21, "CCSD(T)": 2.34}, {"member": "TaCl4(OMe) (X = OMe, methoxo)", "ωB97M-V": 2.27, "PBE0-D3(BJ)": 2.03, "r²SCAN-D4": 1.88, "B2GP-PLYP-D3(BJ)": 1.98, "CCSD(T)": 2.11}, {"member": "TaCl4(OEt) (X = OEt, ethoxo)", "ωB97M-V": 2.25, "PBE0-D3(BJ)": 2.01, "r²SCAN-D4": 1.87, "B2GP-PLYP-D3(BJ)": 1.97}, {"member": "TaCl4(OiPr) (X = OiPr, isopropoxo)", "ωB97M-V": 2.23, "PBE0-D3(BJ)": 1.99, "r²SCAN-D4": 1.85, "B2GP-PLYP-D3(BJ)": 1.94}, {"member": "TaCl4(OtBu) (X = OtBu, tert-butoxo)", "ωB97M-V": 2.17, "PBE0-D3(BJ)": 1.94, "r²SCAN-D4": 1.79, "B2GP-PLYP-D3(BJ)": 1.89}, {"member": "TaCl4(OCH2CF3) (X = OCH2CF3, 2,2,2-trifluoroethoxo)", "ωB97M-V": 2.54, "PBE0-D3(BJ)": 2.31, "r²SCAN-D4": 2.14, "B2GP-PLYP-D3(BJ)": 2.26}, {"member": "TaCl4(OPh) (X = OPh, phenoxo)", "ωB97M-V": 2.41, "PBE0-D3(BJ)": 2.15, "r²SCAN-D4": 2.0, "B2GP-PLYP-D3(BJ)": 2.09}, {"member": "TaCl4(OSiH3) (X = OSiH3, siloxo)", "ωB97M-V": 2.44, "PBE0-D3(BJ)": 2.2, "r²SCAN-D4": 2.07, "B2GP-PLYP-D3(BJ)": 2.17, "CCSD(T)": 2.31}, {"member": "TaCl4(OSiMe3) (X = OSiMe3, trimethylsiloxo)", "ωB97M-V": 2.27, "PBE0-D3(BJ)": 2.03, "r²SCAN-D4": 1.9, "B2GP-PLYP-D3(BJ)": 2.01}, {"member": "TaCl4(SMe) (X = SMe, methanethiolato)", "ωB97M-V": 2.62, "PBE0-D3(BJ)": 2.41, "r²SCAN-D4": 2.29, "B2GP-PLYP-D3(BJ)": 2.35, "CCSD(T)": 2.48}, {"member": "TaCl4(StBu) (X = StBu, tert-butanethiolato)", "ωB97M-V": 2.68, "PBE0-D3(BJ)": 2.46, "r²SCAN-D4": 2.35, "B2GP-PLYP-D3(BJ)": 2.39}, {"member": "TaCl4(O2CH) (X = O2CH, formato)", "ωB97M-V": 2.63, "PBE0-D3(BJ)": 2.43, "r²SCAN-D4": 2.31, "B2GP-PLYP-D3(BJ)": 2.37}, {"member": "TaCl4(OAc) (X = OAc, acetato)", "ωB97M-V": 2.48, "PBE0-D3(BJ)": 2.27, "r²SCAN-D4": 2.14, "B2GP-PLYP-D3(BJ)": 2.22}, {"member": "TaCl4(acac) (X = acac, acetylacetonato)", "ωB97M-V": 2.24, "PBE0-D3(BJ)": 2.34, "r²SCAN-D4": 2.38, "B2GP-PLYP-D3(BJ)": 2.29}, {"member": "TaCl4(hfac) (X = hfac, hexafluoroacetylacetonato)", "ωB97M-V": 3.37, "PBE0-D3(BJ)": 3.42, "r²SCAN-D4": 3.46, "B2GP-PLYP-D3(BJ)": 3.29}, {"member": "TaCl4(Me-amd) (X = Me-amd, N,N'-dimethylacetamidinato)", "ωB97M-V": 2.03, "PBE0-D3(BJ)": 1.84, "r²SCAN-D4": 1.76, "B2GP-PLYP-D3(BJ)": 1.78}, {"member": "TaCl4(dmae) (X = dmae, 2-dimethylaminoethoxo)", "ωB97M-V": 2.06, "PBE0-D3(BJ)": 1.82, "r²SCAN-D4": 1.69, "B2GP-PLYP-D3(BJ)": 1.76}, {"member": "TaCl4(dmp) (X = dmp, 3-dimethylaminopropyl)", "ωB97M-V": 2.08, "PBE0-D3(BJ)": 1.84, "r²SCAN-D4": 1.73, "B2GP-PLYP-D3(BJ)": 1.8}], "agreement": {"margin": 0.05, "all methods": {"on_each_member's_sign": {"agree": 46, "disagree": 0}, "on_each_pair's_order": {"agree": 822, "disagree": 23, "too_close_to_tell": 190}}, "PBE0-D3(BJ) against ωB97M-V": {"on_each_member's_sign": {"agree": 46, "disagree": 0}, "on_each_pair's_order": {"agree": 861, "disagree": 15, "too_close_to_tell": 159}, "mean_difference": -0.204, "mean_absolute_difference_as_percent_of_the_mean_size": 8.7, "mean_absolute_difference_in_changes_between_members_as_percent_of_their_mean_size": 16.5}, "r²SCAN-D4 against ωB97M-V": {"on_each_member's_sign": {"agree": 46, "disagree": 0}, "on_each_pair's_order": {"agree": 835, "disagree": 23, "too_close_to_tell": 177}, "mean_difference": -0.32, "mean_absolute_difference_as_percent_of_the_mean_size": 13.6, "mean_absolute_difference_in_changes_between_members_as_percent_of_their_mean_size": 27.8}, "B2GP-PLYP-D3(BJ) against ωB97M-V": {"on_each_member's_sign": {"agree": 46, "disagree": 0}, "on_each_pair's_order": {"agree": 855, "disagree": 15, "too_close_to_tell": 165}, "mean_difference": -0.255, "mean_absolute_difference_as_percent_of_the_mean_size": 10.6, "mean_absolute_difference_in_changes_between_members_as_percent_of_their_mean_size": 16.6}, "CCSD(T) against ωB97M-V": {"on_each_member's_sign": {"agree": 15, "disagree": 0}, "on_each_pair's_order": {"agree": 86, "disagree": 0, "too_close_to_tell": 19}, "mean_difference": -0.131, "mean_absolute_difference_as_percent_of_the_mean_size": 5.3, "mean_absolute_difference_in_changes_between_members_as_percent_of_their_mean_size": 10.2}}}, {"quantity": "the peak of the total cross section for ionisation by electrons, in Å²", "methods_and_checks": ["The binary-encounter-Bethe (BEB) model, on PySCF's Hartree–Fock orbitals with its threshold moved to DFT's ionisation energy, or on G₀W₀'s levels from ωB97X-D3(BJ). Both have core potentials beyond Ne. On 1 measured peak cross section of a transition metal's compound, BEB on Hartree–Fock's levels is off by 0.30 Å² (2.0%), but that is too few to judge."], "members": [{"member": "TaCpCl4 (X = Cp)", "BEB on Hartree–Fock's levels": 25.9, "BEB on G₀W₀'s levels": 30.1}, {"member": "Ta(allyl)Cl4 (X = allyl, allyl)", "BEB on Hartree–Fock's levels": 22.6, "BEB on G₀W₀'s levels": 26.3}, {"member": "TaHCl4 (X = H)", "BEB on Hartree–Fock's levels": 15.8, "BEB on G₀W₀'s levels": 18.2}, {"member": "TaMeCl4 (X = Me)", "BEB on Hartree–Fock's levels": 18.4, "BEB on G₀W₀'s levels": 21.3}, {"member": "TaEtCl4 (X = Et)", "BEB on Hartree–Fock's levels": 20.9, "BEB on G₀W₀'s levels": 24.2}, {"member": "Ta(iPr)Cl4 (X = iPr, isopropyl)", "BEB on Hartree–Fock's levels": 23.4, "BEB on G₀W₀'s levels": 27.1}, {"member": "Ta(tBu)Cl4 (X = tBu, tert-butyl)", "BEB on Hartree–Fock's levels": 25.8, "BEB on G₀W₀'s levels": 29.9}, {"member": "Ta(CH2SiMe3)Cl4 (X = CH2SiMe3, trimethylsilylmethyl)", "BEB on Hartree–Fock's levels": 29.5, "BEB on G₀W₀'s levels": 34.2}, {"member": "Ta(CH2Ph)Cl4 (X = CH2Ph, benzyl)", "BEB on Hartree–Fock's levels": 30.0, "BEB on G₀W₀'s levels": 35.1}, {"member": "Ta(CF3)Cl4 (X = CF3, trifluoromethyl)", "BEB on Hartree–Fock's levels": 18.5, "BEB on G₀W₀'s levels": 21.7}, {"member": "Ta(vinyl)Cl4 (X = vinyl, vinyl)", "BEB on Hartree–Fock's levels": 20.1, "BEB on G₀W₀'s levels": 23.3}, {"member": "Ta(SiH3)Cl4 (X = SiH3, silyl)", "BEB on Hartree–Fock's levels": 19.7, "BEB on G₀W₀'s levels": 22.8}, {"member": "Ta(SiMe3)Cl4 (X = SiMe3, trimethylsilyl)", "BEB on Hartree–Fock's levels": 27.4, "BEB on G₀W₀'s levels": 31.7}, {"member": "Ta(SiCl3)Cl4 (X = SiCl3, trichlorosilyl)", "note": "Ta(SiCl3)Cl4 has 1 further Ta–Cl contact at a bonding distance (2.83 Å).", "BEB on Hartree–Fock's levels": 26.3, "BEB on G₀W₀'s levels": 30.8}, {"member": "Ta(GeH3)Cl4 (X = GeH3, germyl)", "BEB on Hartree–Fock's levels": 19.9, "BEB on G₀W₀'s levels": 23.0}, {"member": "TaFCl4 (X = F)", "BEB on Hartree–Fock's levels": 15.8, "BEB on G₀W₀'s levels": 18.1}, {"member": "TaCl5 (X = Cl)", "BEB on Hartree–Fock's levels": 18.2, "BEB on G₀W₀'s levels": 21.0}, {"member": "TaCl4Br (X = Br)", "BEB on Hartree–Fock's levels": 18.9, "BEB on G₀W₀'s levels": 21.9}, {"member": "TaCl4I (X = I)", "BEB on Hartree–Fock's levels": 20.1, "BEB on G₀W₀'s levels": 23.2}, {"member": "TaCl4(NH2) (X = NH2, amido)", "BEB on Hartree–Fock's levels": 17.9, "BEB on G₀W₀'s levels": 20.7}, {"member": "TaCl4(NHMe) (X = NHMe, methylamido)", "BEB on Hartree–Fock's levels": 20.4, "BEB on G₀W₀'s levels": 23.6}, {"member": "TaCl4(NHtBu) (X = NHtBu, tert-butylamido)", "BEB on Hartree–Fock's levels": 27.5, "BEB on G₀W₀'s levels": 32.0}, {"member": "TaCl4(NMe2) (X = NMe2, dimethylamido)", "BEB on Hartree–Fock's levels": 22.8, "BEB on G₀W₀'s levels": 26.5}, {"member": "TaCl4(NEtMe) (X = NEtMe, ethylmethylamido)", "BEB on Hartree–Fock's levels": 25.2, "BEB on G₀W₀'s levels": 29.3}, {"member": "TaCl4(NEt2) (X = NEt2, diethylamido)", "BEB on Hartree–Fock's levels": 27.6, "BEB on G₀W₀'s levels": 32.0}, {"member": "TaCl4(NiPr2) (X = NiPr2, diisopropylamido)", "BEB on Hartree–Fock's levels": 32.4, "BEB on G₀W₀'s levels": 37.7}, {"member": "TaCl4(NC4H8) (X = NC4H8, pyrrolidino)", "BEB on Hartree–Fock's levels": 26.8, "BEB on G₀W₀'s levels": 31.2}, {"member": "TaCl4(NSi2H6) (X = NSi2H6, disilylamido)", "BEB on Hartree–Fock's levels": 24.6, "BEB on G₀W₀'s levels": 28.5}, {"member": "TaCl4(OH) (X = OH, hydroxo)", "BEB on Hartree–Fock's levels": 16.8, "BEB on G₀W₀'s levels": 19.6}, {"member": "TaCl4(OMe) (X = OMe, methoxo)", "BEB on Hartree–Fock's levels": 19.3, "BEB on G₀W₀'s levels": 22.6}, {"member": "TaCl4(OEt) (X = OEt, ethoxo)", "BEB on Hartree–Fock's levels": 21.7, "BEB on G₀W₀'s levels": 25.3}, {"member": "TaCl4(OiPr) (X = OiPr, isopropoxo)", "BEB on Hartree–Fock's levels": 24.0, "BEB on G₀W₀'s levels": 28.0}, {"member": "TaCl4(OtBu) (X = OtBu, tert-butoxo)", "BEB on Hartree–Fock's levels": 26.4, "BEB on G₀W₀'s levels": 30.8}, {"member": "TaCl4(OCH2CF3) (X = OCH2CF3, 2,2,2-trifluoroethoxo)", "BEB on Hartree–Fock's levels": 21.9, "BEB on G₀W₀'s levels": 25.9}, {"member": "TaCl4(OPh) (X = OPh, phenoxo)", "BEB on Hartree–Fock's levels": 28.1, "BEB on G₀W₀'s levels": 32.8}, {"member": "TaCl4(OSiH3) (X = OSiH3, siloxo)", "BEB on Hartree–Fock's levels": 20.3, "BEB on G₀W₀'s levels": 23.5}, {"member": "TaCl4(OSiMe3) (X = OSiMe3, trimethylsiloxo)", "BEB on Hartree–Fock's levels": 27.6, "BEB on G₀W₀'s levels": 32.0}, {"member": "TaCl4(SMe) (X = SMe, methanethiolato)", "BEB on Hartree–Fock's levels": 21.6, "BEB on G₀W₀'s levels": 25.1}, {"member": "TaCl4(StBu) (X = StBu, tert-butanethiolato)", "BEB on Hartree–Fock's levels": 28.9, "BEB on G₀W₀'s levels": 33.7}, {"member": "TaCl4(O2CH) (X = O2CH, formato)", "BEB on Hartree–Fock's levels": 18.9, "BEB on G₀W₀'s levels": 22.2}, {"member": "TaCl4(OAc) (X = OAc, acetato)", "BEB on Hartree–Fock's levels": 21.3, "BEB on G₀W₀'s levels": 25.1}, {"member": "TaCl4(acac) (X = acac, acetylacetonato)", "BEB on Hartree–Fock's levels": 28.4, "BEB on G₀W₀'s levels": 33.5}, {"member": "TaCl4(hfac) (X = hfac, hexafluoroacetylacetonato)", "BEB on Hartree–Fock's levels": 28.7, "BEB on G₀W₀'s levels": 34.4}, {"member": "TaCl4(Me-amd) (X = Me-amd, N,N'-dimethylacetamidinato)", "BEB on Hartree–Fock's levels": 28.9, "BEB on G₀W₀'s levels": 33.8}, {"member": "TaCl4(dmae) (X = dmae, 2-dimethylaminoethoxo)", "BEB on Hartree–Fock's levels": 28.5, "BEB on G₀W₀'s levels": 33.5}, {"member": "TaCl4(dmp) (X = dmp, 3-dimethylaminopropyl)", "BEB on Hartree–Fock's levels": 30.3, "BEB on G₀W₀'s levels": 35.4}], "agreement": {"BEB on G₀W₀'s levels against BEB on Hartree–Fock's levels": {"on_each_member's_sign": {"agree": 46, "disagree": 0}, "on_each_pair's_order": {"agree": 1022, "disagree": 3, "too_close_to_tell": 10}, "mean_difference": 3.88, "mean_absolute_difference_as_percent_of_the_mean_size": 16.5, "mean_absolute_difference_in_changes_between_members_as_percent_of_their_mean_size": 18.7}}}, {"quantity": "the mean static electronic polarisability, in Å³", "methods_and_checks": ["ωB97M-V without its VV10 term, in PySCF, with all electrons in x2c-TZVPPall and diffuse functions. The polarisability is the electronic part alone, from the dipole in small static fields. The check that follows covers only the members that are marked as within it. On 16 measured polarisabilities (of hydrides, halides, three metallocenes and OsO4), ωB97M-V is off by a mean of 0.31 Å³ (3.6%), which passes the limit of 6% that was set beforehand, as do its trends."], "members": [{"member": "TaCpCl4 (X = Cp)", "ωB97M-V": 22.1}, {"member": "Ta(allyl)Cl4 (X = allyl, allyl)", "ωB97M-V": 20.5}, {"member": "TaHCl4 (X = H)", "ωB97M-V": 15.1}, {"member": "TaMeCl4 (X = Me)", "ωB97M-V": 17.0}, {"member": "TaEtCl4 (X = Et)", "ωB97M-V": 18.8}, {"member": "Ta(iPr)Cl4 (X = iPr, isopropyl)", "ωB97M-V": 20.7}, {"member": "Ta(tBu)Cl4 (X = tBu, tert-butyl)", "ωB97M-V": 22.5}, {"member": "Ta(CH2SiMe3)Cl4 (X = CH2SiMe3, trimethylsilylmethyl)", "ωB97M-V": 26.0}, {"member": "Ta(CH2Ph)Cl4 (X = CH2Ph, benzyl)", "ωB97M-V": 27.0}, {"member": "Ta(CF3)Cl4 (X = CF3, trifluoromethyl)", "ωB97M-V": 17.3}, {"member": "Ta(vinyl)Cl4 (X = vinyl, vinyl)", "ωB97M-V": 19.0}, {"member": "Ta(SiH3)Cl4 (X = SiH3, silyl)", "ωB97M-V": 19.7}, {"member": "Ta(SiMe3)Cl4 (X = SiMe3, trimethylsilyl)", "ωB97M-V": 24.9}, {"member": "Ta(SiCl3)Cl4 (X = SiCl3, trichlorosilyl)", "note": "Ta(SiCl3)Cl4 has 1 further Ta–Cl contact at a bonding distance (2.83 Å).", "ωB97M-V": 25.0}, {"member": "Ta(GeH3)Cl4 (X = GeH3, germyl)", "ωB97M-V": 20.3}, {"member": "TaFCl4 (X = F)", "ωB97M-V": 14.8}, {"member": "TaCl5 (X = Cl)", "ωB97M-V": 17.2}, {"member": "TaCl4Br (X = Br)", "ωB97M-V": 18.3}, {"member": "TaCl4I (X = I)", "ωB97M-V": 20.4}, {"member": "TaCl4(NH2) (X = NH2, amido)", "ωB97M-V": 16.4}, {"member": "TaCl4(NHMe) (X = NHMe, methylamido)", "ωB97M-V": 18.4}, {"member": "TaCl4(NHtBu) (X = NHtBu, tert-butylamido)", "ωB97M-V": 23.7}, {"member": "TaCl4(NMe2) (X = NMe2, dimethylamido)", "ωB97M-V": 20.3}, {"member": "TaCl4(NEtMe) (X = NEtMe, ethylmethylamido)", "ωB97M-V": 22.0}, {"member": "TaCl4(NEt2) (X = NEt2, diethylamido)", "ωB97M-V": 23.7}, {"member": "TaCl4(NiPr2) (X = NiPr2, diisopropylamido)", "ωB97M-V": 26.9}, {"member": "TaCl4(NC4H8) (X = NC4H8, pyrrolidino)", "ωB97M-V": 23.2}, {"member": "TaCl4(NSi2H6) (X = NSi2H6, disilylamido)", "ωB97M-V": 23.5}, {"member": "TaCl4(OH) (X = OH, hydroxo)", "ωB97M-V": 15.7}, {"member": "TaCl4(OMe) (X = OMe, methoxo)", "ωB97M-V": 17.7}, {"member": "TaCl4(OEt) (X = OEt, ethoxo)", "ωB97M-V": 19.5}, {"member": "TaCl4(OiPr) (X = OiPr, isopropoxo)", "ωB97M-V": 21.4}, {"member": "TaCl4(OtBu) (X = OtBu, tert-butoxo)", "ωB97M-V": 23.1}, {"member": "TaCl4(OCH2CF3) (X = OCH2CF3, 2,2,2-trifluoroethoxo)", "ωB97M-V": 19.7}, {"member": "TaCl4(OPh) (X = OPh, phenoxo)", "ωB97M-V": 27.2}, {"member": "TaCl4(OSiH3) (X = OSiH3, siloxo)", "ωB97M-V": 19.4}, {"member": "TaCl4(OSiMe3) (X = OSiMe3, trimethylsiloxo)", "ωB97M-V": 24.5}, {"member": "TaCl4(SMe) (X = SMe, methanethiolato)", "ωB97M-V": 20.4}, {"member": "TaCl4(StBu) (X = StBu, tert-butanethiolato)", "ωB97M-V": 26.4}, {"member": "TaCl4(O2CH) (X = O2CH, formato)", "ωB97M-V": 17.4}, {"member": "TaCl4(OAc) (X = OAc, acetato)", "ωB97M-V": 19.4}, {"member": "TaCl4(acac) (X = acac, acetylacetonato)", "ωB97M-V": 25.8}, {"member": "TaCl4(hfac) (X = hfac, hexafluoroacetylacetonato)", "ωB97M-V": 26.0}, {"member": "TaCl4(Me-amd) (X = Me-amd, N,N'-dimethylacetamidinato)", "ωB97M-V": 24.8}, {"member": "TaCl4(dmae) (X = dmae, 2-dimethylaminoethoxo)", "ωB97M-V": 23.8}, {"member": "TaCl4(dmp) (X = dmp, 3-dimethylaminopropyl)", "ωB97M-V": 25.0}]}]}